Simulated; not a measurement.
{"formula": "Hf4Al11Si", "space_group": "Pmmm", "property": "surface energy and work function", "of": {"face": "(0 0 1)", "terminations": ["2 Al, with Al at 2.06 Å beneath it as cut", "HfAl, with 2 Al at 2.09 Å beneath it as cut"]}, "method": {"name": "r²SCAN on a slab", "program": "dft", "known_error": "In our r²SCAN tests, work functions were 0.2 eV too low on average and up to 0.7 (37 faces of 16 crystals), and five elements' mean surface energies within 21% of measurement; compounds' are untested."}, "notes": ["The surface stress is rough: in our test on one face of a metal, it went from 0.8 to 1.9 N/m with the mesh and the thickness.", "The cut breaks 25.5 Al–Al (2.92 to 2.93 Å) and 25.5 Hf–Al (2.95 to 2.97 Å) bonds per nm², for the two new faces together.", "The slab's two sides differ, so its energy and stress are their means, and any pair of numbers is in the order of the terminations.", "The slab is bare and stoichiometric. A learned potential (PET-OMat) chose its cut and starting positions, from which r²SCAN relaxed it, with its middle held. A reconstruction may have been missed, and no other thickness was tried.", "The values leave out spin–orbit coupling."], "values": {"mean_surface_energy_J_per_m2": 1.79, "work_function_eV": [4.3, 4.15], "mean_tensile_surface_stress_averaged_over_directions_N_per_m": 0.3, "outer_atoms_move_out_from_slab_middle_A": [{"Al": -0.07}, {"Hf": -0.11, "Al": 0.07}]}, "structure": {"cell": {"a": 3.944, "b": 3.983, "c": 16.962}, "sites": [["Hf", "2q", 0, 0, 0.1215], ["Hf", "2t", 0.5, 0.5, 0.385], ["Al", "1b", 0.5, 0, 0], ["Al", "1d", 0.5, 0, 0.5], ["Al", "1e", 0, 0.5, 0], ["Al", "2q", 0, 0, 0.3727], ["Al", "2r", 0, 0.5, 0.2511], ["Al", "2s", 0.5, 0, 0.2511], ["Al", "2t", 0.5, 0.5, 0.1243], ["Si", "1g", 0, 0.5, 0.5]], "relaxed_in": "r²SCAN", "starting_structure": "a calculated one, made by putting other elements into a structure from the Materials Project or the Crystallography Open Database and relaxing it with the learned potential PET-OMat", "slab": {"atoms": 16, "thickness_A": 17.0, "surface_cell": {"a": 3.94, "b": 3.98, "gamma": 90.0}}}, "ground_state": {"method": "r²SCAN", "program": "dft", "energy_above_hull_meV_per_atom": 24, "magnetic_order": "none"}, "notes_on_the_results": {"notes": ["Another cut of this face gives 1.65 J/m², as the mean of its two sides."]}, "run_times": {"this_property": ["The learned potential PET-OMat, first guess at the structure, which DFT may not use (16 atoms): 6 s on 4 vCPUs (AMD EPYC).", "The learned potential PET-OMat, screening and relaxations of candidate slabs, 3 runs (at most 112 atoms): from 50 s (1 face) to 5.2 min (14 faces) on 16 vCPUs (AMD EPYC), summing to 7.2 min.", "r²SCAN relaxation in a fixed cell, 4 runs (cell with vacuum): from 16 s (16 atoms, 100 k-points, 5 steps) to 1.8 min (80 atoms, 14 k-points, 5 steps) on 16 vCPUs (AMD EPYC), summing to 4.2 min.", "r²SCAN single point, 7 runs: from 14 s (16 atoms, 952 k-points) to 91 s (80 atoms, 30 k-points, cell with vacuum) on 16 vCPUs, summing to 4.8 min.", "Together these used 4.3 vCPU-hours.", "These runs were for 4 cuts of its faces together."]}}